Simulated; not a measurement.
{"series": "Fe adatoms on faces of Fe", "what_changes": "the face", "about": "These values are gathered from the members' own records, and the series may have further members that aren't given here. A pair of members is compared in the methods that have both. The methods disagree on it if two put it in opposite orders, each by more than any stated margin, and it's otherwise too close to tell if one is within that margin. Signs are counted likewise. A percentage is null where the mean size is within the margin. Agreement between methods doesn't show that they're right.", "quantities": [{"quantity": "adsorption energy, in eV", "methods_and_checks": ["Plane-wave PAW in the DFT code. Sites and paths were searched on a learned potential that was corrected to each member's first method, and were converged in every semilocal one, while any hybrid's values are single points. An adsorption energy is from the clean slab and the free atom, and is negative where the atom binds. Against 26 measured adsorption energies of metal atoms, nearly all on metals, r²SCAN+rVV10's median error is 26% (0.53 eV; always guessing the measured median gives 15%), and it binds too strongly in 21. That misses our mark of 10%."], "members": [{"member": "Fe(100)", "note": "Its own record lists a doubt.", "RPBE": -3.78, "r²SCAN+rVV10": -4.039}, {"member": "Fe(110)", "RPBE": -3.574, "r²SCAN+rVV10": -4.289}], "agreement": {"margin": 0.02, "r²SCAN+rVV10 against RPBE": {"on_each_member's_sign": {"agree": 2, "disagree": 0}, "on_each_pair's_order": {"agree": 0, "disagree": 1}, "mean_difference": -0.487, "mean_absolute_difference_as_percent_of_the_mean_size": 13.2, "mean_absolute_difference_in_changes_between_members_as_percent_of_their_mean_size": 221.4}}}]}